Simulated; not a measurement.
{"formula": "ScAlSe3", "space_group": "Ama2", "property": "Raman spectrum", "method": {"name": "harmonic modes at Γ, from force constants by displacements in r²SCAN+rVV10, and Born charges and Raman tensors by perturbation theory in r²SCAN, with Placzek's formula for a powder's areas at 532 nm and 300 K, off resonance", "program": "The DFT code, with our own scripts for the modes, their symmetries and their areas", "known_error": "In our tests on 40 insulators, half of 110 measured Raman lines were met within 1.4%, and nine in ten within 7%; the line of largest area was the one that is measured strongest in 8 of 10 crystals (whose spectra we took from memory), and no efficiency was set against a measured one."}, "notes": ["Strongest means of largest area. Widths aren't calculated, and a narrow line may stand taller.", "Only a few kinds of bond are examined in naming a mode's motion, so it may also stretch others.", "Stability away from Γ wasn't calculated.", "The remaining notes are on the crystal's structure and ground state.", "The gap in r²SCAN+rVV10 is typically 20 to 30% too narrow, by our tests."], "caution": "Some of these results are doubtful; see the notes after them.", "structure": {"cell": {"a": 3.863, "b": 21.444, "c": 6.375}, "sites": [["Sc", "4b", 0.25, 0.1714, 0], ["Al", "4b", 0.25, 0.3751, 0.0724], ["Se", "4b", 0.25, 0.0747, 0.7225], ["Se", "4b", 0.25, 0.2754, 0.2504], ["Se", "4b", 0.25, 0.3865, 0.7064]], "relaxed_in": "r²SCAN+rVV10", "starting_structure": "a calculated one from the Alexandria database"}, "values": {"lines_allowed_by_symmetry": 27, "strongest_line_cm-1": 81, "strongest_line_percent_of_area": 21, "strongest_line_efficiency_1e-9_per_cm_per_sr": 740, "total_efficiency_1e-9_per_cm_per_sr": 3400, "lines": [{"frequency_cm-1": 45, "symmetry": "A2", "area_percent_of_strongest": null, "kinetic_energy_and_motion": "Se 75%, Sc 16%"}, {"frequency_cm-1": 51, "symmetry": "B2", "area_percent_of_strongest": "<1", "kinetic_energy_and_motion": "Se 81%"}, {"frequency_cm-1": 73, "symmetry": "A1", "area_percent_of_strongest": 83, "kinetic_energy_and_motion": "Se 84%"}, {"frequency_cm-1": 81, "symmetry": "A1", "area_percent_of_strongest": 100, "kinetic_energy_and_motion": "Se 90%"}, {"frequency_cm-1": 88, "symmetry": "B2", "area_percent_of_strongest": 3, "kinetic_energy_and_motion": "Se 82%"}, {"frequency_cm-1": 97, "symmetry": "B1", "area_percent_of_strongest": 3, "kinetic_energy_and_motion": "Se 76%, Al 16%"}, {"frequency_cm-1": 98, "symmetry": "A2", "area_percent_of_strongest": 16, "kinetic_energy_and_motion": "Se 75%, Al 17%"}, {"frequency_cm-1": 113, "symmetry": "B2", "area_percent_of_strongest": "<1", "kinetic_energy_and_motion": "Se 90%"}, {"frequency_cm-1": 121, "symmetry": "B1", "area_percent_of_strongest": 55, "kinetic_energy_and_motion": "Se 97%"}, {"frequency_cm-1": 122, "symmetry": "A1", "area_percent_of_strongest": 41, "kinetic_energy_and_motion": "Se 78%, Sc 20%"}, {"frequency_cm-1": 124, "symmetry": "A2", "area_percent_of_strongest": "<1", "kinetic_energy_and_motion": "Se 99%"}, {"frequency_cm-1": 155, "symmetry": "A1", "area_percent_of_strongest": 17, "kinetic_energy_and_motion": "Se 73%, Sc 20%"}, {"frequency_cm-1": 183, "symmetry": "A1", "area_percent_of_strongest": 76, "kinetic_energy_and_motion": "Se 81%, Sc 17%"}, {"frequency_cm-1": 187, "symmetry": "B2", "area_percent_of_strongest": 2, "kinetic_energy_and_motion": "Se 94%"}, {"frequency_cm-1": 190, "symmetry": "B2", "area_percent_of_strongest": 4, "kinetic_energy_and_motion": "Se 87%"}, {"frequency_cm-1": 203, "symmetry": "A2", "area_percent_of_strongest": "<1", "kinetic_energy_and_motion": "Sc 74%, Se 26%"}, {"frequency_cm-1": 204, "symmetry": "B1", "area_percent_of_strongest": 9, "kinetic_energy_and_motion": "Sc 75%, Se 25%"}, {"frequency_cm-1": 218, "symmetry": "A1", "area_percent_of_strongest": 23, "kinetic_energy_and_motion": "Se 49%, Sc 49%"}, {"frequency_cm-1": 235, "symmetry": "B2", "area_percent_of_strongest": 6, "kinetic_energy_and_motion": "Sc 74%, Se 20%"}, {"frequency_cm-1": 265, "symmetry": "A1", "area_percent_of_strongest": 8, "kinetic_energy_and_motion": "Sc 58%, Se 35%"}, {"frequency_cm-1": 265, "symmetry": "B2", "area_percent_of_strongest": 2, "kinetic_energy_and_motion": "Sc 60%, Se 34%"}, {"frequency_cm-1": 317, "symmetry": "B1", "area_percent_of_strongest": "<1", "kinetic_energy_and_motion": "Al 75%, Se 25%; stretches Al–Se"}, {"frequency_cm-1": 317, "symmetry": "A2", "area_percent_of_strongest": 2, "kinetic_energy_and_motion": "Al 75%, Se 25%; stretches Al–Se"}, {"frequency_cm-1": 344, "symmetry": "B2", "area_percent_of_strongest": 2, "kinetic_energy_and_motion": "Al 69%, Se 23%; stretches Al–Se"}, {"frequency_cm-1": 359, "symmetry": "A1", "area_percent_of_strongest": 9, "kinetic_energy_and_motion": "Al 68%, Se 19%; stretches Al–Se"}, {"frequency_cm-1": 401, "symmetry": "A1", "area_percent_of_strongest": 5, "kinetic_energy_and_motion": "Al 84%; stretches Al–Se"}, {"frequency_cm-1": 407, "symmetry": "B2", "area_percent_of_strongest": "<1", "kinetic_energy_and_motion": "Al 83%; stretches Al–Se"}], "optical_modes_by_where_symmetry_allows_them": {"Raman": "5A2", "Raman and infrared": "9A1 + 4B1 + 9B2"}, "mean_electronic_permittivity": 5.92}, "ground_state": {"method": "r²SCAN+rVV10", "program": "dft", "energy_above_hull_meV_per_atom": 25, "magnetic_order": "none"}, "notes_on_the_results": {"notes": ["Its lines under 50 cm⁻¹ aren't counted among the strongest, in the shares or in the efficiencies. They lie close to the laser's own line, and their areas go nearly as the inverse square of an unsure frequency. As calculated, and in percent of the strongest line above 50 cm⁻¹, the area is 13 at 45 cm⁻¹.", "The line at 73 cm⁻¹ is 83% as strong as the strongest, so a small error could make them change places.", "In the vibration at 81 cm⁻¹, with the largest move of an atom taken as 0.1 Å, the first-order changes of length include 0.00 to +0.03 Å for Sc–Se (2.65 to 2.75 Å long, and changing most at 2.74).", "For the three strongest lines above 50 cm⁻¹, the sites with at least 15% of the kinetic energy are: Se3 (76%) in the A1 line at 81 cm⁻¹; Se1 (35%), Se2 (33%) and Se3 (15%) in the A1 line at 73 cm⁻¹; Se2 (30%), Se1 (26%), Se3 (25%) and Sc (17%) in the A1 line at 183 cm⁻¹. An element's sites are numbered in the structure's order.", "With a least direct gap of only 1.82 eV in r²SCAN+rVV10, the Raman strengths are rough, and in our test a gap of 1.2 eV gave ZnO the wrong strongest line. They grow fast as a gap narrows, so any error in the gap shows in them, and a laser of 2.33 eV that is near the real gap, or above it, gives other strengths, by resonance.", "Polar modes are given at their transverse frequencies, with only the Raman area that is scattered within about 15 cm⁻¹ of those. Their longitudinal and oblique waves scatter at other frequencies, up to 434 cm⁻¹, and are left out of the lines, the total and the shares.", "The remaining notes are on the crystal's structure and ground state.", "In a separate calculation of its elastic constants at 0 K, a strain lowered the structure's energy, so it came out mechanically unstable. These values are for it undistorted.", "The crystal lies 25 meV per atom above another structure of this formula, one built by analogy with a form of ScGaSe₃, in space group Pnma."]}, "run_times": {"this_property": ["r²SCAN+rVV10 finite-difference Γ-point phonons with their ground state (10 atoms, 60 k-points): 69 s on 16 vCPUs (AMD EPYC).", "r²SCAN DFPT permittivity and Born charges with their ground state (10 atoms, 60 k-points, further k-points of its own for the field's response): 31 s on 16 vCPUs (AMD EPYC).", "r²SCAN DFPT Raman tensors and χ⁽²⁾ with their ground state (10 atoms, 36 k-points, 288-point k-mesh for the density and further k-points of its own for the field's response): 7.1 min on 16 vCPUs (Intel Xeon).", "Together these used 2.3 vCPU-hours."]}}